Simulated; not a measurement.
{"series": "added Br (1/12 for each (1×1) cell), on bare bcc (110) faces of the class: metal", "what_changes": "the material, and with it the slab's cell and thickness", "about": "These values are gathered from the members' own records, and the series may have further members that aren't given here. A pair of members is compared in the methods that have both. The methods disagree on it if two put it in opposite orders, each by more than any stated margin, and it's otherwise too close to tell if one is within that margin. Signs are counted likewise. A percentage is null where the mean size is within the margin. Agreement between methods doesn't show that they're right.", "quantities": [{"quantity": "the mean energy of 1/2 Br₂(g) → Br(surface), in eV", "methods_and_checks": ["r²SCAN+rVV10, on the lowest structures that a search on learned potentials and DFT's relaxations found. A mean or a change counts from the starting surface. RPBE and rev-vdW-DF2 are single points on the r²SCAN+rVV10 structures and lattice, and of those only rev-vdW-DF2 has dispersion. The cell keeps the untreated lattice, so a modified layer can be strained. Energies have no zero-point, thermal or spin–orbit terms, and none is a barrier. Against measurements, r²SCAN+rVV10 overbound atoms on metals by a mean 12% of their bonds (28% for halogens), where RPBE erred by 5%, and its shifts of levels were off by 38%. Both missed our marks."], "members": [{"member": "bare Mo(110), at 1.2 per nm²", "note": "The added atoms lie on the surface, and break none of its back bonds.", "r²SCAN+rVV10": -3.08, "RPBE": -2.33, "rev-vdW-DF2": -2.82}, {"member": "bare Nb(110), at 1.1 per nm²", "note": "The added atoms lie on the surface, and break none of its back bonds.", "r²SCAN+rVV10": -3.55, "RPBE": -2.73, "rev-vdW-DF2": -3.19}, {"member": "bare W(110), at 1.2 per nm²", "note": "The added atoms lie on the surface, and break none of its back bonds.", "r²SCAN+rVV10": -2.9, "RPBE": -2.15, "rev-vdW-DF2": -2.63}], "agreement": {"margin": 0.03, "all methods": {"on_each_member's_sign": {"agree": 3, "disagree": 0}, "on_each_pair's_order": {"agree": 3, "disagree": 0}}, "RPBE against r²SCAN+rVV10": {"on_each_member's_sign": {"agree": 3, "disagree": 0}, "on_each_pair's_order": {"agree": 3, "disagree": 0}, "mean_difference": 0.773, "mean_absolute_difference_as_percent_of_the_mean_size": 24.3, "mean_absolute_difference_in_changes_between_members_as_percent_of_their_mean_size": 10.8}, "rev-vdW-DF2 against r²SCAN+rVV10": {"on_each_member's_sign": {"agree": 3, "disagree": 0}, "on_each_pair's_order": {"agree": 3, "disagree": 0}, "mean_difference": 0.297, "mean_absolute_difference_as_percent_of_the_mean_size": 9.3, "mean_absolute_difference_in_changes_between_members_as_percent_of_their_mean_size": 15.4}}}, {"quantity": "the change of the work function, in eV", "methods_and_checks": ["r²SCAN+rVV10, on the lowest structures that a search on learned potentials and DFT's relaxations found. A mean or a change counts from the starting surface. RPBE and rev-vdW-DF2 are single points on the r²SCAN+rVV10 structures and lattice, and of those only rev-vdW-DF2 has dispersion. The cell keeps the untreated lattice, so a modified layer can be strained. Energies have no zero-point, thermal or spin–orbit terms, and none is a barrier. Against measurements, r²SCAN+rVV10 overbound atoms on metals by a mean 12% of their bonds (28% for halogens), where RPBE erred by 5%, and its shifts of levels were off by 38%. Both missed our marks."], "members": [{"member": "bare Mo(110), at 1.2 per nm²", "r²SCAN+rVV10": -0.13, "RPBE": -0.11, "rev-vdW-DF2": -0.13}, {"member": "bare Nb(110), at 1.1 per nm²", "r²SCAN+rVV10": -0.17, "RPBE": -0.14, "rev-vdW-DF2": -0.15}, {"member": "bare W(110), at 1.2 per nm²", "r²SCAN+rVV10": -0.27, "RPBE": -0.25, "rev-vdW-DF2": -0.26}], "agreement": {"margin": 0.03, "all methods": {"on_each_member's_sign": {"agree": 3, "disagree": 0}, "on_each_pair's_order": {"agree": 2, "disagree": 0, "too_close_to_tell": 1}}, "RPBE against r²SCAN+rVV10": {"on_each_member's_sign": {"agree": 3, "disagree": 0}, "on_each_pair's_order": {"agree": 2, "disagree": 0, "too_close_to_tell": 1}, "mean_difference": 0.0233, "mean_absolute_difference_as_percent_of_the_mean_size": 12.3, "mean_absolute_difference_in_changes_between_members_as_percent_of_their_mean_size": 7.1}, "rev-vdW-DF2 against r²SCAN+rVV10": {"on_each_member's_sign": {"agree": 3, "disagree": 0}, "on_each_pair's_order": {"agree": 2, "disagree": 0, "too_close_to_tell": 1}, "mean_difference": 0.01, "mean_absolute_difference_as_percent_of_the_mean_size": 5.3, "mean_absolute_difference_in_changes_between_members_as_percent_of_their_mean_size": 14.3}}}]}